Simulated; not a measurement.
{"formula": "K2TeO3", "space_group": "P-3", "property": "point defect", "of": {"defect": "Ba on K's site", "site": ["K", "1a", 0, 0, 0]}, "method": {"name": "r²SCAN supercell at one k-point, searched from several starting structures in PBEsol, corrected for its size, and set against HSE06's band edges", "program": "VASP 6.6.1, with our DFT code for the band edges and the permittivity, and pydefect 0.10.1 for the correction"}, "notes": ["The remaining notes are on the crystal's structure and ground state.", "The gap in r²SCAN is typically 20 to 30% too narrow, by our tests."], "caution": "Some of these results are doubtful; see the notes after them.", "values": {"host_band_gap_eV": 4.76, "stable_charges": [1, 0], "further_charges_may_be_stable": true, "transition_levels": [{"charges": "+1/0", "above_valence_band_eV": null, "below_conduction_band_eV": null}], "formation_energy_with_fermi_level_at_valence_band_top_eV": {"+1": -2.3, "0": null}, "formation_energy_with_fermi_level_in_mid_gap_eV": 0.08, "growth_for_these_energies": {"favours_the_defect": "most", "chemical_potentials_from_elements_at_0_K_eV": {"Ba": -4.12, "K": -1.66}, "in_equilibrium_with": ["solid K₂Te₂ from the Materials Project", "solid Ba₃TeO₆ (structure by analogy)"]}, "unpaired_electrons": {"+1": 0, "0": 1}}, "structure": {"cell": {"a": 6.293, "c": 7.045}, "sites": [["K", "1a", 0, 0, 0], ["K", "1b", 0, 0, 0.5], ["K", "2d", "1/3", "2/3", 0.1211], ["Te", "2d", "1/3", "2/3", 0.6419], ["O", "6g", 0.1058, 0.3792, 0.7635]], "relaxed_in": "r²SCAN", "starting_structure": "a measured one from the Crystallography Open Database"}, "ground_state": {"method": "r²SCAN", "program": "our DFT code", "energy_above_hull_meV_per_atom": 0, "magnetic_order": "none"}, "notes_on_the_results": {"notes": ["Charges from +1 to −1 were calculated, in a supercell of 72 atoms whose images lie 10.9 Å apart. There, at one mean-value k-point, away from Γ, VASP relaxed eleven defect structures with PBEsol, and then, with r²SCAN, the best at each charge that the defect held. A relaxation stops, often at its first step in the second functional, once it is predicted to gain under 4 meV more in the first or 8 meV in the second, and that gain is counted. One that runs out of steps may have up to 50 meV left. The size correction (after Kumagai and Oba) uses a static permittivity of 5.6 to 7.1 by axis. Of three sites it is on the one that is lowest at a charge of +1, by 0.15 and 0.22 eV in PBEsol. Its other charges were started only there, and on another site its levels may differ.", "Aligned by the mean electrostatic potential, HSE06's valence-band top lies 0.59 eV below r²SCAN's, and its conduction-band bottom 0.28 eV above r²SCAN's, whose gap is 3.89 eV with the supercell's settings. These values leave out spin–orbit coupling, which hardly changes the ground state's gap. Unless it is said below, a deep level stays put while those edges move, so its depth changes by that edge's shift.", "It isn't known whether the defect can turn negative.", "At a charge of +1, it has 6 O at 2.65 Å, where K had 6 O at 2.71 Å. At a charge of 0 the defect has the localised electron. 35% of its orbital is on one Te, with 39% in all on three O nearby. The Te's 3 bonds to O, of 1.86 Å, lengthen by between 0.04 and 0.12 Å. The Te moves 0.19 Å relative to those neighbours.", "The following capture's numbers are only for information, and aren't settled, since the energy of one of its two charges isn't. At a charge of 0 the defect can capture a hole from the valence-band top, which frees 3.58 eV. The atoms then move, by 4.1 amu^½ Å in mass-weighted distance, and give 1.02 eV to phonons, so the emission peaks at 2.56 eV. Of that relaxation, 0.23 eV is the correction for the cell's size, mostly for the ions' polarisation beyond it. The motion and its forces are only those within the cell. By the forces that set off that motion, the phonons' mean energy is 55 meV, and so the Huang–Rhys factor is 19. That makes the band 0.56 eV wide at half its height in the cold, and 0.63 eV at 300 K. The two states' parabolas cross 1.6 eV up, which is the classical barrier to capture without light. Any error in HSE06's gap passes into these energies.", "At a charge of −1 the extra electrons spread widely from each of the search's usual starting structures that settled in PBEsol, whose conduction band lies too low. So three distorted starting structures were relaxed again at a k-point where that band lies 0.24 eV higher. None gave a settled structure with those electrons localised in the gap. A DX centre isn't ruled out.", "At a charge of 0 the electron is loosely trapped. In our tests such ones came out up to 1.1 eV deeper than in HSE06, so that charge's energy and levels aren't settled.", "These numbers aren't settled, and are only for information. With the Fermi level at the valence-band top, the formation energy came out at 1.28 eV at a charge of 0. A localised carrier's energy is from an orbital of the distorted cell without it, and moves with its band edge from r²SCAN to HSE06. Counted from the valence-band top, the runs put the level (+1/0) at 3.58 eV.", "O₂ is taken as no richer than at 1000 K and 1 bar, and all else is at 0 K. With the Fermi level less than 2.30 eV above the valence-band top its energy is below zero, so it would form until it had pushed the Fermi level back.", "Only the nearest neighbours are listed, so longer bonds may be left out. HSE06 often makes so wide a gap too narrow, by a few tenths of an eV or, in the widest, by over 2 eV, so levels may lie further from one edge or both than is given, and one just inside the true gap may be missed. The edges' error also passes into the formation energies of charged states, and of those with a shallow or localised carrier.", "Another form of this crystal is 3 meV per atom lower, so this one may be unstable to a distortion that this supercell can't hold."], "on_the_method": {"known_error": "Twenty donors' levels were 0.15 eV from measured ones on average, but the seven deeper than 0.1 eV were 0.4 off and the worst 1.4; formation energies were 0.5 eV off for Schottky and Frenkel pairs, nearly all in halides, and a like calculation of neutral oxygen vacancies was 0.8 eV off."}}, "run_times": {"this_property": ["Our DFT code, r²SCAN single point (12 atoms, 4×4×4 k-mesh): 8 s on 4 vCPUs (AMD EPYC).", "Our DFT code, HSE06 single point with band energies (12 atoms, 3×3×3 k-mesh, bands at 3 k-points): 43 s on 16 vCPUs (AMD EPYC).", "Our DFT code, r²SCAN single point with band energies (12 atoms, 81 k-points, bands at 4 k-points): 9 s on 4 vCPUs (AMD EPYC).", "Our DFT code, r²SCAN DFPT Γ-point phonons, permittivity and Born charges with their ground state (12 atoms, 4×4×4 k-mesh, further k-points of its own for the field's response): 24 s on 16 vCPUs (AMD EPYC).", "pydefect, finite-size charge corrections, 17 runs: 2 to 4 s each on 4 vCPUs (AMD EPYC), summing to 40 s.", "Its runs, timed or not, include those on the perfect crystal, and any on an element, but not those behind its hull of competing phases."]}}